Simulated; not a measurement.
{"material": "amorphous SiO₂/largely crystalline HfO₂ with an oxide layer of 50% B and 50% Mo", "family": "dipole layers between amorphous silica and largely crystalline hafnia", "design": {"dopant": "Mo", "codopant": "B", "share": 50}, "added_cations_1e14_per_cm2": {"B": 3.63, "Mo": 3.63}, "method": "Learned potentials made this structure. NEP89 quenched the two films, and PET-MAD relaxed them, and then, with every mass set to 25 u, melted the middle of the stack at 5000 K, held it at 3200 K for 4.5 ps, cooled it to 1400 K in 9 ps and then to 100 K, and relaxed it. r²SCAN at 500 eV (PAW, Γ point, dipole correction) then relaxed it for up to 12 steps, towards 0.12 eV/Å. Atoms tagged 0 stayed where the potentials put them, and those tagged 2 moved as one body. The undoped stacks' and crystalline oxides' values were calculated beforehand in the DFT code, with the same PAW files. A threshold shift is the vacuum step of a blank, which is the same stack with a layer of HfO₂, less this stack's.", "check_against_measurements": "This method missed its check: for six elements, differences between mean shifts were 0.32 V off, where 0.25 was allowed and predicting no change gives 0.44. That supports a large change's direction, and not its size. The other quantities are unchecked. No measured shift was compared for B. No measured shift was compared for Mo.", "limits": "There is no silicon channel, gate metal or fixed charge, and the layer was put at the interface by hand. The potentials have no explicit long-range electrostatics. PET-MAD's energies favour large dipoles more than r²SCAN's do, so it probably exaggerates differences between layers. The slab's free faces can set its gap. The melt's height is fixed by an assumed volume for each oxide, which the added thickness mostly repeats.", "note": "This is one small glass. Its step scatters from glass to glass by 0.6 to 1.2 V, depending on the layer, so only the mean of many is a prediction. A state's shares are as the DFT code divides it among the atoms, and another division would give other shares.", "zero_of_the_shifts": "The blank only adds HfO₂ to HfO₂, which should shift nothing, yet its vacuum step lies 0.26 ± 0.05 V from that of the stack with no layer, for an unknown cause. So the zero of these shifts is unsure by about that much, and those from the blank were mostly more negative than the measured ones. This layer's mean shift is negative from the blank and positive from the stack with no layer, so the calculation doesn't show which way it moves a threshold.", "threshold_shift_of_all_cells_V": {"mean": -0.224, "standard_error": 0.072, "cells": 122, "mean_from_the_stack_with_no_layer": 0.048}, "r2SCAN": {"vacuum_step_hafnia_less_silica_eV": -0.892, "slab_gap_eV": 2.703, "highest_filled_state_shares": {"O": 0.95, "Si": 0.0, "Hf": 0.05, "B": 0.0, "Mo": 0.0}, "lowest_empty_state_shares": {"O": 0.36, "Si": 0.0, "Hf": 0.05, "B": 0.0, "Mo": 0.59}, "threshold_shift_V": -0.693, "largest_force_left_eV_per_angstrom": 0.415, "dopants": {"B": {"effective_coordination_number": 2.96, "oxygen_bond_angstrom": 1.376, "share_of_its_oxygens_on_Si": 0.18, "share_of_its_oxygens_on_Hf": 0.73}, "Mo": {"effective_coordination_number": 3.89, "oxygen_bond_angstrom": 1.78, "share_of_its_oxygens_on_Si": 0.19, "share_of_its_oxygens_on_Hf": 0.5}}, "Si_O_Si_bridges": 45, "oxygens_on_one_Si": 6, "O_O_bonds": 0}, "structure_from_the_learned_potentials": {"cell_angstrom": [10.5, 10.5, 30.0], "elements": "O O Si O O O O Si O O O Si O O O Si O Si Si O O O O O O O Si O Si Si O O O Si O O Si O Si O Si O O O O Si O O Si O Si O O O O Si O O Si O O Si Si O O Si Si O Si Si O O O Hf O Hf O Hf Hf Hf Hf Hf O O O O O Hf O O O O O O O Hf O Hf O Hf O Hf O O Hf O Hf O Hf O O O Hf O O O O Hf O O O O O Hf O Hf Hf O O O Hf O Hf O O O O Hf O Hf O O O O O O O B O O O Mo O B O O O O O O O B Mo Mo O O O O B Mo", "tags": "01110110011110011111010011011001010100000110011000001100011110110000110111122212122222121112121122212221112212111122212212121121121111112222212111111111111111111111111111", "positions_angstrom": [[8.967, 6.445, 8.383], [0.074, 0.254, 13.442], [2.594, 2.819, 11.777], [5.158, 6.597, 10.041], [9.405, 0.626, 8.269], [8.713, 6.725, 12.679], [9.367, 5.17, 10.583], [9.169, 3.607, 6.514], [5.308, 5.463, 5.555], [7.228, 3.989, 12.572], [7.887, 9.445, 12.548], [7.681, 7.858, 12.09], [3.572, 7.59, 11.784], [7.286, 8.563, 8.146], [1.901, 3.538, 7.796], [0.861, 0.189, 12.033], [8.016, 0.023, 10.241], [2.054, 4.367, 9.189], [9.472, 10.29, 9.605], [2.749, 9.327, 9.746], [4.008, 9.13, 7.636], [3.637, 4.714, 9.31], [6.119, 5.39, 7.988], [0.86, 5.498, 9.056], [4.144, 10.198, 11.616], [8.506, 1.623, 12.383], [3.455, 10.267, 8.631], [9.741, 4.093, 12.83], [3.046, 9.05, 11.317], [6.698, 5.622, 6.436], [3.082, 10.198, 5.474], [0.006, 0.303, 10.687], [2.336, 0.606, 7.807], [7.641, 0.391, 11.756], [7.866, 4.524, 6.089], [1.836, 1.432, 11.924], [9.377, 0.523, 6.642], [7.292, 7.122, 6.08], [1.704, 3.716, 6.193], [3.676, 7.601, 5.34], [1.979, 0.696, 6.212], [8.698, 1.482, 17.058], [6.132, 7.535, 12.403], [3.804, 6.419, 7.52], [4.608, 0.813, 9.154], [5.96, 4.514, 13.445], [6.19, 1.047, 11.557], [8.884, 2.026, 6.19], [8.414, 7.812, 9.057], [9.402, 3.874, 8.099], [4.685, 5.792, 8.711], [0.396, 0.261, 6.064], [1.79, 3.623, 10.607], [2.666, 3.48, 13.241], [2.661, 4.949, 5.63], [9.754, 5.168, 9.004], [0.123, 4.007, 5.832], [0.76, 6.081, 12.458], [8.496, 3.095, 13.048], [4.921, 5.308, 12.458], [7.782, 7.643, 10.504], [7.172, 8.71, 6.513], [9.769, 5.564, 12.11], [4.067, 2.412, 11.218], [8.358, 9.813, 6.144], [4.127, 9.036, 6.019], [3.829, 6.07, 5.937], [2.122, 2.226, 5.636], [4.944, 6.73, 11.651], [4.751, 0.996, 10.842], [5.762, 9.239, 5.847], [9.732, 8.744, 9.225], [8.952, 0.486, 19.48], [5.377, 5.229, 20.336], [2.215, 5.538, 14.329], [3.733, 9.352, 23.125], [0.232, 5.471, 24.605], [1.98, 1.516, 24.229], [8.055, 9.804, 15.814], [7.229, 4.108, 23.135], [7.101, 0.979, 18.38], [1.982, 6.768, 24.233], [8.971, 5.518, 22.654], [7.233, 7.916, 24.66], [8.969, 0.268, 22.642], [0.231, 7.914, 24.656], [3.729, 9.577, 21.065], [0.231, 4.105, 23.131], [7.136, 9.133, 20.828], [0.72, 1.659, 20.459], [8.872, 3.372, 19.333], [5.484, 8.238, 22.845], [6.776, 6.696, 17.452], [1.98, 5.517, 22.65], [2.444, 9.773, 18.787], [5.348, 1.81, 15.491], [7.229, 2.663, 24.658], [7.231, 9.354, 23.126], [8.978, 2.992, 22.842], [9.05, 5.172, 20.34], [8.98, 8.238, 22.841], [0.23, 9.353, 23.127], [7.226, 0.221, 24.6], [10.332, 8.543, 18.13], [2.081, 3.326, 20.28], [0.236, 9.357, 20.921], [8.977, 1.517, 24.228], [5.479, 2.991, 22.844], [9.233, 2.007, 20.656], [5.482, 5.52, 22.652], [1.993, 5.222, 19.343], [5.799, 7.152, 20.288], [0.484, 7.781, 16.37], [6.74, 0.541, 15.023], [3.732, 0.218, 24.598], [1.983, 2.988, 22.839], [0.231, 2.661, 24.651], [9.223, 8.996, 19.581], [5.478, 0.268, 22.64], [3.732, 7.913, 24.656], [6.117, 2.263, 17.186], [1.981, 8.238, 22.841], [5.15, 0.045, 18.675], [5.483, 6.767, 24.238], [4.715, 4.919, 18.481], [3.06, 4.573, 17.509], [5.479, 1.514, 24.228], [0.952, 1.528, 15.855], [7.648, 9.612, 17.728], [0.223, 0.221, 24.598], [5.034, 0.596, 20.624], [4.43, 8.288, 17.155], [1.928, 10.488, 20.57], [10.258, 5.985, 18.99], [8.202, 7.188, 20.129], [0.12, 4.051, 21.056], [7.228, 5.471, 24.616], [8.98, 6.768, 24.237], [3.728, 2.66, 24.658], [3.731, 4.105, 23.132], [1.978, 0.266, 22.646], [7.156, 4.51, 20.929], [3.731, 5.47, 24.607], [6.49, 5.487, 14.667], [1.641, 9.268, 12.058], [2.687, 0.286, 14.199], [3.779, 4.204, 21.04], [1.304, 6.369, 13.71], [0.924, 7.432, 14.434], [1.557, 6.227, 17.352], [7.866, 4.453, 16.779], [7.492, 6.441, 15.961], [6.793, 1.589, 20.292], [1.035, 5.856, 18.609], [2.506, 2.96, 18.392], [3.232, 3.869, 15.59], [3.343, 1.608, 20.573], [2.021, 9.28, 16.304], [8.56, 2.842, 14.662], [7.271, 8.086, 15.193], [0.038, 3.818, 16.683], [6.956, 7.81, 20.443], [8.994, 3.171, 16.424], [3.636, 9.742, 17.435], [10.0, 9.477, 15.594], [9.276, 6.606, 16.103], [5.365, 3.188, 14.096], [3.976, 0.612, 16.331], [2.705, 4.264, 14.368], [1.191, 0.098, 14.995]]}, "structure_after_r2SCAN": {"cell_angstrom": [10.5, 10.5, 30.0], "elements": "O O Si O O O O Si O O O Si O O O Si O Si Si O O O O O O O Si O Si Si O O O Si O O Si O Si O Si O O O O Si O O Si O Si O O O O Si O O Si O O Si Si O O Si Si O Si Si O O O Hf O Hf O Hf Hf Hf Hf Hf O O O O O Hf O O O O O O O Hf O Hf O Hf O Hf O O Hf O Hf O Hf O O O Hf O O O O Hf O O O O O Hf O Hf Hf O O O Hf O Hf O O O O Hf O Hf O O O O O O O B O O O Mo O B O O O O O O O B Mo Mo O O O O B Mo", "tags": "01110110011110011111010011011001010100000110011000001100011110110000110111122212122222121112121122212221112212111122212212121121121111112222212111111111111111111111111111", "positions_angstrom": [[8.967, 6.445, 8.383], [-0.254, 0.062, 13.292], [2.411, 2.825, 11.8], [5.105, 6.638, 10.009], [9.405, 0.626, 8.269], [8.504, 6.688, 12.663], [9.331, 5.136, 10.577], [9.169, 3.607, 6.514], [5.308, 5.463, 5.555], [6.721, 3.801, 12.657], [7.563, 9.392, 12.534], [7.486, 7.809, 12.052], [3.454, 7.581, 11.728], [7.286, 8.563, 8.146], [1.901, 3.538, 7.796], [0.786, 0.164, 12.063], [8.127, 0.04, 10.334], [2.039, 4.356, 9.182], [9.528, 10.3, 9.61], [2.717, 9.382, 9.771], [4.008, 9.13, 7.636], [3.618, 4.72, 9.326], [6.119, 5.39, 7.988], [0.86, 5.498, 9.056], [4.109, 10.218, 11.659], [8.285, 1.567, 12.557], [3.455, 10.267, 8.631], [9.269, 4.053, 12.879], [3.009, 9.074, 11.335], [6.698, 5.622, 6.436], [3.082, 10.198, 5.474], [0.166, 0.314, 10.591], [2.336, 0.606, 7.807], [7.518, 0.362, 11.776], [7.866, 4.524, 6.089], [1.684, 1.462, 12.192], [9.377, 0.523, 6.642], [7.292, 7.122, 6.08], [1.704, 3.716, 6.193], [3.676, 7.601, 5.34], [1.979, 0.696, 6.212], [7.433, 1.343, 17.038], [5.978, 7.362, 12.373], [3.804, 6.419, 7.52], [4.608, 0.813, 9.154], [5.367, 4.31, 13.401], [6.143, 1.1, 11.402], [8.884, 2.026, 6.19], [8.414, 7.812, 9.057], [9.402, 3.874, 8.099], [4.685, 5.792, 8.711], [0.396, 0.261, 6.064], [1.683, 3.52, 10.527], [2.281, 3.713, 13.148], [2.661, 4.949, 5.63], [9.754, 5.168, 9.004], [0.123, 4.007, 5.832], [0.496, 5.888, 12.667], [8.052, 3.047, 13.16], [4.545, 5.188, 12.276], [7.712, 7.652, 10.474], [7.172, 8.71, 6.513], [9.514, 5.485, 12.154], [3.893, 2.37, 11.289], [8.358, 9.813, 6.144], [4.127, 9.036, 6.019], [3.829, 6.07, 5.937], [2.122, 2.226, 5.636], [4.764, 6.646, 11.599], [4.665, 1.019, 10.835], [5.762, 9.239, 5.847], [9.73, 8.738, 9.25], [7.507, 0.287, 19.521], [3.874, 5.044, 20.285], [1.422, 5.212, 14.813], [2.215, 9.103, 23.061], [-1.286, 5.222, 24.54], [0.462, 1.266, 24.164], [7.022, 9.95, 15.834], [5.711, 3.859, 23.071], [5.744, 0.88, 18.363], [0.464, 6.518, 24.169], [7.453, 5.269, 22.589], [5.715, 7.667, 24.595], [7.451, 0.018, 22.577], [-1.287, 7.664, 24.591], [2.246, 9.313, 21.007], [-1.287, 3.856, 23.066], [5.598, 8.948, 20.797], [-0.708, 1.42, 20.342], [7.4, 3.126, 19.225], [3.966, 7.988, 22.78], [5.783, 6.561, 17.384], [0.462, 5.268, 22.585], [1.203, 9.782, 18.643], [4.043, 1.596, 15.344], [5.711, 2.414, 24.593], [5.713, 9.105, 23.061], [7.46, 2.742, 22.777], [7.562, 4.976, 20.251], [7.462, 7.988, 22.777], [-1.288, 9.104, 23.062], [5.708, -0.028, 24.535], [8.982, 8.535, 18.005], [0.673, 3.02, 20.149], [-1.226, 9.105, 20.818], [7.459, 1.268, 24.163], [3.961, 2.742, 22.779], [7.822, 1.833, 20.644], [3.964, 5.271, 22.587], [0.457, 4.842, 19.21], [4.323, 6.952, 20.228], [-0.638, 7.824, 16.33], [5.736, 0.567, 14.903], [2.214, -0.031, 24.534], [0.465, 2.739, 22.774], [-1.287, 2.412, 24.586], [7.774, 8.795, 19.443], [3.96, 0.019, 22.575], [2.214, 7.663, 24.591], [4.683, 2.011, 17.107], [0.463, 7.989, 22.777], [3.894, -0.269, 18.696], [3.965, 6.518, 24.173], [3.194, 4.828, 18.418], [1.625, 4.358, 17.399], [3.961, 1.265, 24.164], [-0.465, 1.458, 15.958], [6.353, 9.542, 17.664], [-1.295, -0.029, 24.534], [3.609, 0.342, 20.606], [2.993, 7.749, 17.384], [0.481, 10.208, 20.45], [8.847, 5.942, 19.055], [6.723, 7.026, 20.091], [-1.434, 3.78, 20.989], [5.71, 5.222, 24.551], [7.462, 6.519, 24.173], [2.21, 2.411, 24.593], [2.213, 3.855, 23.068], [0.46, 0.016, 22.581], [5.665, 4.311, 20.826], [2.213, 5.221, 24.543], [5.721, 5.402, 14.582], [1.665, 9.317, 12.179], [1.866, 0.878, 14.756], [2.29, 3.974, 20.975], [0.726, 6.144, 14.015], [0.254, 7.212, 14.641], [0.213, 6.26, 17.458], [6.886, 4.271, 16.749], [6.514, 6.478, 15.867], [5.308, 1.415, 20.265], [-0.398, 5.72, 18.593], [1.338, 2.68, 18.317], [2.457, 3.326, 15.595], [1.915, 1.345, 20.56], [0.943, 9.31, 16.211], [8.039, 2.863, 14.774], [6.304, 8.129, 15.21], [-0.944, 3.733, 17.09], [5.471, 7.628, 20.394], [8.063, 3.045, 16.59], [2.609, 9.378, 17.502], [8.964, 9.495, 15.404], [8.297, 6.51, 15.965], [4.669, 3.06, 14.085], [3.429, -0.286, 16.177], [2.073, 4.024, 14.471], [0.284, 0.197, 15.105]]}, "run_times": ["melt and quench of 2 cells with the learned potential PET-MAD, 64 runs (170 atoms): 2,168 to 5,358 s each on 4 vCPUs (AMD EPYC, Intel Xeon).", "r²SCAN relaxation, 128 runs (170 atoms): 112 to 1,341 s each on 16 vCPUs (AMD EPYC, Intel Xeon).", "HSE06 single point, 4 runs (170 atoms): 652 to 922 s each on 16 vCPUs (AMD EPYC, Intel Xeon)."]}